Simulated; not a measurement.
{"material": "amorphous Ta₅₇La₃₅Ti₈ oxide", "family": "optical oxide films and glasses", "design": {"base": "Ta", "second": "Ti", "second_percent": 8, "third": "La", "third_percent": 35, "fourth": null, "fourth_percent": 0}, "nominal_atomic_percent": {"La": 11.25, "O": 67.85, "Ta": 18.33, "Ti": 2.57}, "method": "One cell of this glass, which learned potentials quenched from the melt and DFT then relaxed. One cell's values scatter about the glass's. Springs kept the hot anions from pairing. So fast a quench leaves more disorder than a real glass has, and the composition may really crystallise or unmix. VASP then calculated the cells in r²SCAN+rVV10 at one k-point, without spin. A cell counts as relaxed if no force is over 0.15 eV/Å. A learned potential proposes how the ions follow a strain or a field, and directions in which it slides are pinned. That can leave one cell's modulus a fifth too high. The moduli are Voigt's averages, an upper bound. Neighbours are counted within 1.32 times the cation's usual distance to its three nearest anions, and their means are over the cations. The mean bond length averages each kind of bond's median. The formation energy is from the elements' crystals and molecules, whose runs had their own cutoff and k-meshes, with no correction. The electrons' responses are plain r²SCAN's. The spectrum is of independent electrons on a finer mesh, with the empty bands raised by HSE06's shift. Tauc's line is fitted where α is 30,000 to 200,000 per cm, and no gap is given where it ends well below the cells' lowest transitions. The index is at 633 nm, from ε∞ in a finite field, with that spectrum's dispersion.", "check_against_measurements": {"summary": "Against measurements on dense films and bulk glasses of oxides and oxynitrides, this method's mean error, and its root-mean-square error in a change, were: density 1% low and 5% (45 cases); Young's modulus 18% low and 21% (29 cases); index 1% high and 3% (34 cases); dielectric constant κ 3% low and 37% (76 cases); Tauc gap 13% low and 23% (31 cases, and 1 with no value). Over amorphous materials of all sorts, they were 1% high and 2% for 50 bond lengths, and 1% high and 13% for 53 coordination numbers. No formation energy or thermal conductivity was compared.", "properties": {"density": {"bar": "met", "least_change_taken_as_resolved": "12%"}, "Young's modulus": {"bar": "missed, with an error in a change of 21% (23% among films), against a bar of 11% and 64% for predicting no change", "least_change_taken_as_resolved": "26%"}, "refractive index": {"bar": "missed, with an error in a change of 4.1% among films, against a bar of 3.5% and 19% for predicting no change", "least_change_taken_as_resolved": "7%"}, "dielectric constant κ": {"bar": "missed, with an error in a change of 37% (45% among films), against a bar of 15% and 90% for predicting no change", "least_change_taken_as_resolved": "57%"}, "Tauc gap": {"bar": "missed, with an error in a change of 23%, against a bar of 9% and 39% for predicting no change", "least_change_taken_as_resolved": "26%"}, "mean bond length": {"bar": "missed, with an error in a change of 2.7% among films, against a bar of 2% and 22% for predicting no change", "least_change_taken_as_resolved": "4%"}, "mean coordination number": {"bar": "missed, with an error in a change of 13% (15% among films), against a bar of 10% and 69% for predicting no change", "least_change_taken_as_resolved": "17%"}}}, "known_limit": "In the comparison with measurements, five of nine films with much La or Zr had a calculated κ of 1.6 to 1.8 times the measured one, though two of LaLuO₃ had a third too little. So a rise in κ that comes from adding either may not be real.", "atoms_in_the_cell": {"La": 11, "O": 70, "Ta": 19, "Ti": 3}, "density_g_per_cm3": 7.34, "youngs_modulus_gpa": 95.33, "mean_coordination": 6.485, "mean_bond_length_angstrom": 2.197, "formation_energy_ev_per_atom": -3.345, "bulk_modulus_gpa": 89.958, "shear_modulus_gpa": 36.017, "failures": [], "structure_from_the_learned_potential": {"cubic_cell_side_angstrom": 11.3, "positions_angstrom": {"La": [[10.755, 2.512, 10.729], [7.423, 4.638, 10.38], [4.869, 8.771, 4.244], [0.342, 1.293, 6.411], [6.84, 6.617, 7.034], [3.079, 9.886, 8.51], [10.644, 6.077, 1.447], [8.241, 1.264, 4.674], [10.935, 5.175, 5.077], [8.814, 8.738, 3.997], [4.587, 4.571, 1.464]], "O": [[4.97, 4.394, 10.474], [10.534, 1.659, 4.318], [7.005, 7.325, 4.661], [6.513, 5.7, 2.368], [0.257, 5.9, 7.851], [7.481, 9.55, 10.747], [8.184, 8.942, 7.174], [2.386, 8.723, 4.004], [5.43, 0.605, 6.679], [8.078, 3.561, 3.398], [8.916, 8.013, 1.786], [1.79, 9.012, 10.277], [2.85, 4.425, 8.735], [8.469, 5.101, 5.89], [2.465, 5.41, 1.976], [3.795, 6.483, 4.225], [6.668, 4.126, 7.97], [4.558, 0.329, 3.952], [0.641, 10.847, 4.521], [11.116, 5.243, 10.488], [3.687, 3.804, 3.801], [4.416, 9.275, 10.323], [10.312, 3.302, 6.524], [4.301, 5.821, 7.086], [1.98, 2.629, 10.885], [3.091, 10.332, 5.913], [1.931, 7.719, 6.473], [10.721, 8.633, 5.641], [2.991, 0.609, 9.937], [6.699, 3.328, 0.898], [5.39, 8.985, 7.048], [6.115, 9.762, 2.531], [1.343, 1.21, 2.224], [4.505, 3.019, 6.171], [0.685, 0.249, 11.172], [9.517, 11.14, 6.231], [4.559, 0.442, 0.837], [9.857, 11.008, 8.796], [9.827, 10.129, 11.197], [2.913, 7.121, 8.819], [7.146, 11.252, 8.569], [0.695, 3.851, 3.344], [4.707, 2.306, 8.901], [9.944, 1.625, 1.681], [9.272, 6.084, 3.555], [0.027, 9.938, 2.126], [0.584, 6.709, 3.547], [9.193, 10.874, 3.334], [8.664, 6.712, 10.614], [8.894, 5.656, 8.334], [9.244, 4.028, 0.761], [2.277, 1.743, 4.852], [0.816, 2.363, 8.564], [1.484, 7.848, 1.232], [6.003, 6.507, 9.205], [2.49, 10.258, 1.011], [3.332, 2.456, 1.692], [7.006, 10.363, 5.123], [8.352, 1.346, 10.968], [7.101, 1.225, 2.518], [2.784, 1.175, 7.372], [5.985, 4.964, 5.116], [0.752, 10.204, 7.221], [7.664, 2.223, 6.778], [9.099, 3.218, 9.132], [2.118, 4.914, 5.902], [3.841, 6.619, 11.129], [10.391, 8.227, 8.533], [3.954, 8.068, 2.037], [10.729, 7.874, 11.054]], "Ta": [[3.316, 8.498, 0.237], [4.085, 4.945, 5.306], [10.118, 9.717, 7.35], [2.599, 2.451, 9.077], [0.456, 9.675, 0.317], [2.292, 7.05, 2.802], [8.729, 3.775, 7.382], [2.627, 0.861, 0.539], [2.143, 2.734, 3.229], [7.494, 5.42, 3.874], [2.065, 6.131, 7.441], [1.254, 9.331, 5.378], [10.286, 6.507, 9.393], [10.818, 0.438, 2.869], [6.735, 10.227, 6.969], [4.307, 5.812, 9.454], [5.57, 0.192, 2.381], [5.737, 2.49, 7.423], [8.395, 11.072, 10.058]], "Ti": [[8.845, 8.445, 0.099], [8.197, 2.77, 1.651], [3.653, 0.759, 5.782]]}}, "structure_relaxed_by_dft": {"cubic_cell_side_angstrom": 11.212, "positions_angstrom": {"La": [[10.725, 2.541, 10.651], [7.382, 4.595, 10.308], [4.836, 8.701, 4.197], [0.367, 1.322, 6.316], [6.774, 6.607, 7.031], [3.058, 9.774, 8.386], [10.514, 6.042, 1.466], [8.173, 1.268, 4.612], [10.829, 5.202, 5.103], [8.741, 8.713, 3.998], [4.621, 4.515, 1.455]], "O": [[4.938, 4.271, 10.379], [10.42, 1.633, 4.255], [6.922, 7.299, 4.641], [6.502, 5.684, 2.335], [0.251, 5.867, 7.764], [7.357, 9.516, 10.642], [8.114, 8.881, 7.15], [2.35, 8.572, 3.937], [5.355, 0.576, 6.553], [8.018, 3.55, 3.399], [8.791, 8.0, 1.784], [1.749, 8.949, 10.18], [2.82, 4.363, 8.636], [8.431, 5.12, 5.875], [2.388, 5.081, 2.168], [3.811, 6.393, 4.177], [6.613, 4.065, 7.935], [4.495, 0.345, 3.872], [0.668, 10.785, 4.431], [11.081, 5.201, 10.42], [3.81, 3.715, 3.802], [4.391, 9.113, 10.204], [10.235, 3.279, 6.458], [4.286, 5.803, 7.09], [2.005, 2.613, 10.799], [3.063, 10.27, 5.788], [2.001, 7.742, 6.492], [10.669, 8.544, 5.603], [2.889, 0.548, 9.82], [6.647, 3.304, 0.902], [5.324, 8.904, 6.99], [6.056, 9.689, 2.472], [1.327, 1.333, 2.171], [4.472, 2.999, 6.198], [0.646, 0.267, 11.125], [9.426, 11.022, 6.121], [4.533, 0.385, 0.715], [9.744, 10.979, 8.707], [9.715, 10.073, 11.089], [2.858, 7.043, 8.861], [7.025, 0.067, 8.475], [0.524, 3.828, 3.388], [4.672, 2.191, 8.888], [9.87, 1.638, 1.638], [9.198, 6.118, 3.562], [0.04, 9.797, 2.124], [0.587, 6.665, 3.53], [9.109, 10.806, 3.227], [8.605, 6.65, 10.571], [8.817, 5.623, 8.3], [9.18, 4.042, 0.784], [2.266, 1.839, 4.721], [0.769, 2.327, 8.502], [1.502, 7.601, 1.177], [5.974, 6.452, 9.209], [2.457, 10.135, 1.018], [3.405, 2.402, 1.667], [6.939, 10.264, 5.058], [8.235, 1.386, 10.917], [7.037, 1.23, 2.482], [2.741, 1.19, 7.257], [5.987, 4.934, 5.149], [0.75, 10.172, 7.155], [7.622, 2.197, 6.709], [9.057, 3.202, 9.078], [2.126, 4.905, 5.847], [3.81, 6.46, 11.118], [10.342, 8.185, 8.485], [3.919, 7.948, 2.014], [10.621, 7.826, 10.987]], "Ta": [[3.267, 8.374, 0.213], [4.091, 4.859, 5.304], [10.051, 9.664, 7.3], [2.58, 2.38, 8.965], [0.429, 9.6, 0.302], [2.303, 6.888, 2.791], [8.654, 3.753, 7.329], [2.614, 0.857, 0.537], [2.123, 2.92, 3.118], [7.442, 5.41, 3.873], [2.079, 6.101, 7.411], [1.275, 9.268, 5.313], [10.226, 6.466, 9.339], [10.762, 0.434, 2.817], [6.665, 10.163, 6.904], [4.279, 5.713, 9.402], [5.507, 0.205, 2.297], [5.72, 2.391, 7.421], [8.281, 11.043, 9.974]], "Ti": [[8.706, 8.4, 0.097], [8.158, 2.748, 1.645], [3.617, 0.805, 5.627]]}}, "run_times": ["melt and quench on the learned potential PET-MAD-S 1.6 (with VASP's single points, to correct its pressure), 6 runs (99 to 103 atoms): 5,740 to 8,713 s each on 4 vCPUs (AMD EPYC, Intel Xeon).", "r²SCAN+rVV10 relaxation in VASP, 6 runs (99 to 103 atoms): 682 to 5,360 s each on 16 vCPUs (AMD EPYC, Intel Xeon).", "r²SCAN response to a field in VASP, 4 runs (99 to 103 atoms): 2,038 to 3,332 s each on 16 vCPUs (AMD EPYC, Intel Xeon).", "r²SCAN+rVV10 force constants in VASP, 4 runs (99 to 103 atoms): 922 to 2,161 s each on 16 vCPUs (AMD EPYC).", "r²SCAN+rVV10 elastic constants in VASP, 6 runs (99 to 103 atoms): 2,062 to 4,241 s each on 16 vCPUs (AMD EPYC).", "HSE06 levels in VASP, 4 runs (99 to 103 atoms): 428 to 599 s each on 16 vCPUs (AMD EPYC, Intel Xeon).", "r²SCAN optical spectrum in VASP, 4 runs (99 to 103 atoms): 873 to 2,032 s each on 16 vCPUs (AMD EPYC, Intel Xeon).", "r²SCAN response to a field in VASP (again, by damped steps, as the Born charges had missed their sum rule) (99 atoms): 2,439 s on 16 vCPUs (Intel Xeon)."]}